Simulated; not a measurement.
{"formula": "Cs3Rb2TlBr6", "space_group": "C2/m", "property": "effective masses", "method": {"name": "r²SCAN+rVV10 without spin–orbit coupling or phonons, as the bare bands' conductivity masses, averaged over each edge's carriers at 300 K", "program": "The DFT code and BoltzTraP2 26.3.1"}, "notes": ["A carrier's mass is the harmonic mean over directions.", "The distance to the next band is the least at one k-point, among the states within 0.1 eV of the edge.", "Spin–orbit coupling on its heavy atoms can change the masses markedly.", "Values are capped at 50 mₑ. A heavier mass is only rough, and the interpolation's noise can make it far too light.", "Coordinates of k are in the reciprocal axes of the conventional cell.", "The remaining notes are on the crystal's structure and ground state.", "Without spin–orbit coupling, the gap in r²SCAN+rVV10 of a halide of Tl or Pb is typically about 10% too narrow.", "With spin–orbit coupling a gap in r²SCAN+rVV10 is usually too narrow, so it needn't be nearer the real one than the gap without."], "caution": "Some of these results are doubtful; see the notes after them.", "values": {"electron_mass_mₑ": 0.7, "electron_masses_by_direction_mₑ": {"along b": 0.38, "along c": 0.61, "normal to the bc plane": "over 50"}, "electron_density_of_states_mass_mₑ": 1.3, "effective_density_of_conduction_states_at_300_K_per_cm3": 3.7e+19, "conduction_bottom_at": "zone-boundary point k = (0, 0, 0.5)", "distance_to_the_next_conduction_band_eV": 0.54, "hole_mass_mₑ": 3.9, "hole_masses_by_direction_mₑ": {"along c": 2.5, "along b": 2.6, "normal to the bc plane": "over 50"}, "hole_density_of_states_mass_mₑ": 5.3, "effective_density_of_valence_states_at_300_K_per_cm3": 3.1e+20, "valence_top_at": "zone-boundary point k = (0.5, 0.5, −0.5)", "distance_to_the_next_valence_band_eV": 0.63}, "structure": {"cell": {"a": 21.561, "b": 4.93, "c": 9.902, "beta": 103.66}, "sites": [["Cs", "2a", 0, 0, 0], ["Cs", "4i", 0.3333, 0, 0.6643], ["Rb", "4i", 0.3343, 0, 0.1673], ["Tl", "2c", 0, 0, 0.5], ["Br", "4i", 0.1606, 0, 0.5919], ["Br", "4i", 0.1704, 0, 0.0757], ["Br", "4i", 0.497, 0, 0.2648]], "relaxed_in": "r²SCAN+rVV10", "starting_structure": "a calculated one from the Alexandria database"}, "ground_state": {"method": "r²SCAN+rVV10", "program": "dft", "energy_above_hull_meV_per_atom": 33, "magnetic_order": "none"}, "notes_on_the_results": {"notes": ["Electrons, whose edge lies at the zone-boundary point k = (0, 0, 0.5): 0.38 mₑ along b, 0.61 along c and 54 normal to the bc plane, with a harmonic mean of 0.70. Their density-of-states mass, with all bands and valleys, is 1.29 mₑ. At the edge's own wavevector, the next band lies 0.88 eV higher. Among the states within 0.1 eV of the edge, that vertical distance falls to about 0.54 eV.", "Holes, whose edge lies at the zone-boundary point k = (0.5, 0.5, −0.5): 2.55 mₑ along c, 2.59 along b and 870 normal to the bc plane, with a harmonic mean of 3.85. Their density-of-states mass, with all bands and valleys, is 5.29 mₑ. At the edge's own wavevector, the next band lies 0.75 eV lower. Among the states within 0.1 eV of the edge, that vertical distance falls to about 0.63 eV."], "on_the_method": {"known_error": "We have no test on bands as narrow as its holes', whose masses depend strongly on the functional, and whose real carriers often hop as small polarons."}}, "run_times": {"this_property": ["r²SCAN+rVV10 single point with band energies, 5 runs (12 atoms, 24 k-points): from 6 s (bands at 36 k-points) to 31 s (bands at 320 k-points) on 16 vCPUs, summing to 95 s.", "BoltzTraP2, band interpolation and Boltzmann transport (12 atoms, 3 bands, 515 irreducible k-points): 3 s on 4 vCPUs (AMD EPYC).", "Together these used 26 vCPU-minutes."]}}